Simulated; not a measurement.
{"formula": "CaFeSi2", "space_group": "P2_1/m", "property": "relaxed structure and formation energy", "method": {"name": "r²SCAN", "program": "dft", "known_error": "On magnetic metals in our tests, it missed measured formation enthalpies by 0.08 eV per atom and volumes by 2% on average. Its competing phases and elements may have used any of our builds. Put on one zero, their energies agreed within 0.13 meV per atom in nine of ten, but about one magnetic run in fifty ended in another state."}, "notes": ["A learned potential took the relaxation's first steps, and DFT finished it. No distortion of lower symmetry was looked for, except any that an order of spins or orbitals brings, so the crystal may be unstable against one.", "The hull is built from a list of measured and predicted phases of these elements, in the same method. Most of those were relaxed by a learned potential and then loosely by DFT, which in a few left the potential's cell as it was.", "In our tests the cohesive energies of 22 transition metals missed by 0.4 eV per atom on average, and a compound carries its elements' errors in proportion.", "The states at the Fermi level are averaged over about 0.1 eV.", "A label such as Si1 counts that element's sites, in the structure's order.", "The formation energy is relative to fcc Ca, ferromagnetic bcc Fe and diamond Si.", "Our list of phases has no other structure of this formula, so none was compared.", "r²SCAN puts the magnetic metals Cr, Fe and Co too low in energy beside many of their compounds, so one that has been made can seem unstable, most of all where that element is among its competing phases. In our tests, the formation energies of CoSb, Co₂P, Zr₂Co, HfCo₂, FeGe, FeSi and Cr₃Si lay about 0.1 to 0.2 eV per atom above measured ones, but those of Pt's alloys with Cr or Fe (CrPt₃, FePt, FePt₃ and Fe₃Pt) lay about as far below.", "r²SCAN can give a metal moments that are too large, or that the real one lacks, and can choose the wrong order."], "structure": {"cell": {"a": 4.464, "b": 3.803, "c": 8.22, "beta": 100.35}, "sites": [["Ca", "2e", 0.0717, 0.25, 0.1959], ["Fe", "2e", 0.3856, 0.25, 0.6135], ["Si", "2e", 0.4692, 0.25, 0.9096], ["Si", "2e", 0.8446, 0.25, 0.5243]], "relaxed_in": "r²SCAN", "before_relaxation": {"source": "a calculated one from the Alexandria database", "space_group": "P2_1/m", "cell": {"a": 4.407, "b": 3.926, "c": 8.016, "beta": 103.84}, "sites": [["Ca", "2e", 0.0916, 0.25, 0.2], ["Fe", "2e", 0.3827, 0.25, 0.6078], ["Si", "2e", 0.4633, 0.25, 0.9026], ["Si", "2e", 0.8277, 0.25, 0.506]]}}, "values": {"formation_energy_eV_per_atom": -0.401, "energy_above_hull_meV_per_atom": 41, "cohesive_energy_eV_per_atom": 4.42, "band_gap_eV": 0.0, "states_at_fermi_level_per_eV_per_atom": 0.39, "unenhanced_sommerfeld_coefficient_mJ_per_K2_per_mol_of_atoms": 0.93, "density_g_per_cm3": 3.68, "volume_Å3_per_atom": 17.16, "magnetic_order": "antiferromagnetic", "kind_of_order_is_decided_in_this_method": true, "net_moment_μB_per_formula_unit": 0.0, "dimensions_of_bonding": 3, "is_polar": false, "nearest_neighbours_Å": {"Fe–Si": 2.3, "Ca–Si": 2.96}, "neighbours": {"Ca": "9 Si at 2.96 to 3.24 Å, 5 Fe (2 at 3.25, 2 at 3.37 and 1 at 3.47 Å) and 4 Ca (2 at 3.70 and 2 at 3.80 Å)", "Fe": "5 Si at 2.30 to 2.40 Å, 2 Fe at 2.97 Å and 5 Ca (2 at 3.25, 2 at 3.37 and 1 at 3.47 Å)", "Si1": "1 Fe at 2.40 Å, 2 Si at 2.40 Å and 6 Ca at 3.03 to 3.24 Å", "Si2": "4 Fe (1 at 2.30, 2 at 2.35 and 1 at 2.39 Å), 2 Si at 2.43 Å and 3 Ca (2 at 2.96 and 1 at 3.05 Å)"}, "lowest_mixture_of_other_formulas": [{"formula": "CaSi", "space_group": "Cmcm", "share_of_atoms": 0.5, "formation_energy_eV_per_atom": -0.609, "structure_is_from": "the Materials Project"}, {"formula": "FeSi", "space_group": "P2_13", "share_of_atoms": 0.5, "formation_energy_eV_per_atom": -0.276, "structure_is_from": "the Materials Project"}], "energy_above_that_mixture_meV_per_atom": 41}, "run_times": {"relaxation_and_ground_state": ["The learned potential PET-OMat, first guess at the structure, which DFT may not use (8 atoms): 9 s on 4 vCPUs (AMD EPYC).", "r²SCAN single point, 3 runs (8 atoms): from 12 s (336 k-points, light settings) to 13 s (72 k-points, spin-polarised) on 4 vCPUs (AMD EPYC), summing to 37 s.", "r²SCAN single point, 31 runs (spin-polarised): from 7 s (8 atoms, 320 k-points, light settings) to 24 s (16 atoms, 330 k-points) on 16 vCPUs (AMD EPYC), summing to 6.0 min.", "r²SCAN relaxation, 5 runs (spin-polarised): from 24 s (16 atoms, 144 k-points, 7 steps) to 38 s (8 atoms, 288 k-points, 9 steps) on 16 vCPUs (AMD EPYC), summing to 2.4 min.", "r²SCAN single point with band energies (16 atoms, 330 k-points, bands at 261 k-points, spin-polarised): 33 s on 16 vCPUs (AMD EPYC).", "Together these used 2.4 vCPU-hours."]}}